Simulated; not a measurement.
{"series": "On amorphous SiO₂ with 4.1 F per nm², SiL₄ hands one L to one Si atom, and leaves with one of the surface's halogen atoms", "what_changes": "the ligand L", "about": "These values are gathered from the members' own records, and the series may have further members that aren't given here. A pair of members is compared in the methods that have both. The methods disagree on it if two put it in opposite orders, each by more than any stated margin, and it's otherwise too close to tell if one is within that margin. Signs are counted likewise. A percentage is null where the mean size is within the margin. Agreement between methods doesn't show that they're right.", "quantities": [{"quantity": "the barrier from the lowest earlier minimum on the surface to the saddle, in eV", "methods_and_checks": ["A model of a step in thermal atomic layer etching. Materials and reagents are varied systematically, so this pair needn't be a known or workable etch. A star marks what is bound to the surface. Each gas is the one written molecule, though some would condense or form dimers, as those of Al and Ga do strongly. Plane-wave PAW DFT on slabs in the DFT code, with no zero-point terms. A learned potential proposed the structures, r²SCAN+rVV10 converged them, and any other method is a single point on those. This sort missed our check against the temperatures at which chlorosilanes begin to exchange Cl for F on fluoride powders, which tests only an order. Over 14 cases, the path's highest point over the free reagent in r²SCAN+rVV10 put 16 of 22 like pairs (73%) in the measured order, where the mark was 75% and chance gives 50%. No other reagent or sort of surface was tested. Si(CH₃)₄, which doesn't react, lay above SiCl₄ on 5 of the 5 fluorides that have both values, where the mark was 5 of 6. No single step's measured barrier was found. RPBE has no dispersion term, so can put a state that dispersion binds, as it does a large adsorbed molecule, far too high. The methods' agreement is therefore also counted without it. A value “on a cluster” is a hybrid's on the slab, corrected to the named method on a cluster that is cut from it, and so isn't independent of that hybrid's. A search with twice the effort and another seed led DFT to a highest saddle or a product over 0.1 eV lower in 8 of 28 repeated cases (by up to 1.19 eV), and to another sort of outcome in 3. On bare oxides alone, it found a lower one in 4 of 7. "], "members": [{"member": "CH₃", "note": "F* + Si(CH₃)₄ → CH₃* + SiF(CH₃)₃. Si goes to a terminal F of the same Si atom. It's on the prepared surface, which can rebuild to a lower form. Its own record lists a doubt.", "r²SCAN+rVV10": 2.6, "CCSD(T) on a cluster": 2.85, "HSE06-D3(BJ)": 2.69, "rev-vdW-DF2": 2.53, "RPBE": 2.57, "ωB97M-V": 2.61}, {"member": "Cl", "note": "F* + SiCl₄ → Cl* + SiFCl₃. Si goes to a terminal F of the same Si atom. It's on the prepared surface, which can rebuild to a lower form. Its own record lists a doubt.", "r²SCAN+rVV10": 2.13, "CCSD(T) on a cluster": 2.36, "HSE06-D3(BJ)": 2.22, "rev-vdW-DF2": 2.05, "RPBE": 2.03, "ωB97M-V": 2.18}], "agreement": {"margin": 0.03, "all methods but CCSD(T) on a cluster and RPBE": {"on_each_member's_sign": {"agree": 2, "disagree": 0}, "on_each_pair's_order": {"agree": 1, "disagree": 0}}, "all methods": {"on_each_member's_sign": {"agree": 2, "disagree": 0}, "on_each_pair's_order": {"agree": 1, "disagree": 0}}, "HSE06-D3(BJ) against r²SCAN+rVV10": {"on_each_member's_sign": {"agree": 2, "disagree": 0}, "on_each_pair's_order": {"agree": 1, "disagree": 0}, "mean_difference": 0.09, "mean_absolute_difference_as_percent_of_the_mean_size": 3.8, "mean_absolute_difference_in_changes_between_members_as_percent_of_their_mean_size": 0.0}, "rev-vdW-DF2 against r²SCAN+rVV10": {"on_each_member's_sign": {"agree": 2, "disagree": 0}, "on_each_pair's_order": {"agree": 1, "disagree": 0}, "mean_difference": -0.075, "mean_absolute_difference_as_percent_of_the_mean_size": 3.2, "mean_absolute_difference_in_changes_between_members_as_percent_of_their_mean_size": 2.1}, "ωB97M-V against r²SCAN+rVV10": {"on_each_member's_sign": {"agree": 2, "disagree": 0}, "on_each_pair's_order": {"agree": 1, "disagree": 0}, "mean_difference": 0.03, "mean_absolute_difference_as_percent_of_the_mean_size": 1.3, "mean_absolute_difference_in_changes_between_members_as_percent_of_their_mean_size": 8.5}, "CCSD(T) on a cluster against r²SCAN+rVV10": {"on_each_member's_sign": {"agree": 2, "disagree": 0}, "on_each_pair's_order": {"agree": 1, "disagree": 0}, "mean_difference": 0.24, "mean_absolute_difference_as_percent_of_the_mean_size": 10.1, "mean_absolute_difference_in_changes_between_members_as_percent_of_their_mean_size": 4.3}, "RPBE against r²SCAN+rVV10": {"on_each_member's_sign": {"agree": 2, "disagree": 0}, "on_each_pair's_order": {"agree": 1, "disagree": 0}, "mean_difference": -0.065, "mean_absolute_difference_as_percent_of_the_mean_size": 2.7, "mean_absolute_difference_in_changes_between_members_as_percent_of_their_mean_size": 14.9}}}, {"quantity": "the largest rise on the whole way from the reactants to the products, any desorption included, in eV", "methods_and_checks": ["A model of a step in thermal atomic layer etching. Materials and reagents are varied systematically, so this pair needn't be a known or workable etch. A star marks what is bound to the surface. Each gas is the one written molecule, though some would condense or form dimers, as those of Al and Ga do strongly. Plane-wave PAW DFT on slabs in the DFT code, with no zero-point terms. A learned potential proposed the structures, r²SCAN+rVV10 converged them, and any other method is a single point on those. This sort missed our check against the temperatures at which chlorosilanes begin to exchange Cl for F on fluoride powders, which tests only an order. Over 14 cases, the path's highest point over the free reagent in r²SCAN+rVV10 put 16 of 22 like pairs (73%) in the measured order, where the mark was 75% and chance gives 50%. No other reagent or sort of surface was tested. Si(CH₃)₄, which doesn't react, lay above SiCl₄ on 5 of the 5 fluorides that have both values, where the mark was 5 of 6. No single step's measured barrier was found. RPBE has no dispersion term, so can put a state that dispersion binds, as it does a large adsorbed molecule, far too high. The methods' agreement is therefore also counted without it. A value “on a cluster” is a hybrid's on the slab, corrected to the named method on a cluster that is cut from it, and so isn't independent of that hybrid's. A search with twice the effort and another seed led DFT to a highest saddle or a product over 0.1 eV lower in 8 of 28 repeated cases (by up to 1.19 eV), and to another sort of outcome in 3. On bare oxides alone, it found a lower one in 4 of 7. "], "members": [{"member": "CH₃", "note": "F* + Si(CH₃)₄ → CH₃* + SiF(CH₃)₃. Si goes to a terminal F of the same Si atom. It's on the prepared surface, which can rebuild to a lower form. Its own record lists a doubt.", "r²SCAN+rVV10": 2.6, "CCSD(T) on a cluster": 2.85, "HSE06-D3(BJ)": 2.69, "rev-vdW-DF2": 2.53, "RPBE": 3.04, "ωB97M-V": 2.61}, {"member": "Cl", "note": "F* + SiCl₄ → Cl* + SiFCl₃. Si goes to a terminal F of the same Si atom. It's on the prepared surface, which can rebuild to a lower form. Its own record lists a doubt.", "r²SCAN+rVV10": 2.13, "CCSD(T) on a cluster": 2.36, "HSE06-D3(BJ)": 2.22, "rev-vdW-DF2": 2.05, "RPBE": 2.43, "ωB97M-V": 2.18}], "agreement": {"margin": 0.03, "all methods but CCSD(T) on a cluster and RPBE": {"on_each_member's_sign": {"agree": 2, "disagree": 0}, "on_each_pair's_order": {"agree": 1, "disagree": 0}}, "all methods": {"on_each_member's_sign": {"agree": 2, "disagree": 0}, "on_each_pair's_order": {"agree": 1, "disagree": 0}}, "HSE06-D3(BJ) against r²SCAN+rVV10": {"on_each_member's_sign": {"agree": 2, "disagree": 0}, "on_each_pair's_order": {"agree": 1, "disagree": 0}, "mean_difference": 0.09, "mean_absolute_difference_as_percent_of_the_mean_size": 3.8, "mean_absolute_difference_in_changes_between_members_as_percent_of_their_mean_size": 0.0}, "rev-vdW-DF2 against r²SCAN+rVV10": {"on_each_member's_sign": {"agree": 2, "disagree": 0}, "on_each_pair's_order": {"agree": 1, "disagree": 0}, "mean_difference": -0.075, "mean_absolute_difference_as_percent_of_the_mean_size": 3.2, "mean_absolute_difference_in_changes_between_members_as_percent_of_their_mean_size": 2.1}, "ωB97M-V against r²SCAN+rVV10": {"on_each_member's_sign": {"agree": 2, "disagree": 0}, "on_each_pair's_order": {"agree": 1, "disagree": 0}, "mean_difference": 0.03, "mean_absolute_difference_as_percent_of_the_mean_size": 1.3, "mean_absolute_difference_in_changes_between_members_as_percent_of_their_mean_size": 8.5}, "CCSD(T) on a cluster against r²SCAN+rVV10": {"on_each_member's_sign": {"agree": 2, "disagree": 0}, "on_each_pair's_order": {"agree": 1, "disagree": 0}, "mean_difference": 0.24, "mean_absolute_difference_as_percent_of_the_mean_size": 10.1, "mean_absolute_difference_in_changes_between_members_as_percent_of_their_mean_size": 4.3}, "RPBE against r²SCAN+rVV10": {"on_each_member's_sign": {"agree": 2, "disagree": 0}, "on_each_pair's_order": {"agree": 1, "disagree": 0}, "mean_difference": 0.37, "mean_absolute_difference_as_percent_of_the_mean_size": 15.6, "mean_absolute_difference_in_changes_between_members_as_percent_of_their_mean_size": 29.8}}}, {"quantity": "the saddle's energy from the gas, in eV", "methods_and_checks": ["A model of a step in thermal atomic layer etching. Materials and reagents are varied systematically, so this pair needn't be a known or workable etch. A star marks what is bound to the surface. Each gas is the one written molecule, though some would condense or form dimers, as those of Al and Ga do strongly. Plane-wave PAW DFT on slabs in the DFT code, with no zero-point terms. A learned potential proposed the structures, r²SCAN+rVV10 converged them, and any other method is a single point on those. This sort missed our check against the temperatures at which chlorosilanes begin to exchange Cl for F on fluoride powders, which tests only an order. Over 14 cases, the path's highest point over the free reagent in r²SCAN+rVV10 put 16 of 22 like pairs (73%) in the measured order, where the mark was 75% and chance gives 50%. No other reagent or sort of surface was tested. Si(CH₃)₄, which doesn't react, lay above SiCl₄ on 5 of the 5 fluorides that have both values, where the mark was 5 of 6. No single step's measured barrier was found. RPBE has no dispersion term, so can put a state that dispersion binds, as it does a large adsorbed molecule, far too high. The methods' agreement is therefore also counted without it. A value “on a cluster” is a hybrid's on the slab, corrected to the named method on a cluster that is cut from it, and so isn't independent of that hybrid's. A search with twice the effort and another seed led DFT to a highest saddle or a product over 0.1 eV lower in 8 of 28 repeated cases (by up to 1.19 eV), and to another sort of outcome in 3. On bare oxides alone, it found a lower one in 4 of 7. "], "members": [{"member": "CH₃", "note": "F* + Si(CH₃)₄ → CH₃* + SiF(CH₃)₃. Si goes to a terminal F of the same Si atom. It's on the prepared surface, which can rebuild to a lower form. Its own record lists a doubt.", "r²SCAN+rVV10": 2.12, "CCSD(T) on a cluster": 2.34, "HSE06-D3(BJ)": 2.13, "rev-vdW-DF2": 2.12, "RPBE": 3.04, "ωB97M-V": 2.09}, {"member": "Cl", "note": "F* + SiCl₄ → Cl* + SiFCl₃. Si goes to a terminal F of the same Si atom. It's on the prepared surface, which can rebuild to a lower form. Its own record lists a doubt.", "r²SCAN+rVV10": 1.6, "CCSD(T) on a cluster": 1.81, "HSE06-D3(BJ)": 1.57, "rev-vdW-DF2": 1.6, "RPBE": 2.43, "ωB97M-V": 1.61}], "agreement": {"margin": 0.03, "all methods but CCSD(T) on a cluster and RPBE": {"on_each_member's_sign": {"agree": 2, "disagree": 0}, "on_each_pair's_order": {"agree": 1, "disagree": 0}}, "all methods": {"on_each_member's_sign": {"agree": 2, "disagree": 0}, "on_each_pair's_order": {"agree": 1, "disagree": 0}}, "HSE06-D3(BJ) against r²SCAN+rVV10": {"on_each_member's_sign": {"agree": 2, "disagree": 0}, "on_each_pair's_order": {"agree": 1, "disagree": 0}, "mean_difference": -0.01, "mean_absolute_difference_as_percent_of_the_mean_size": 1.1, "mean_absolute_difference_in_changes_between_members_as_percent_of_their_mean_size": 7.7}, "rev-vdW-DF2 against r²SCAN+rVV10": {"on_each_member's_sign": {"agree": 2, "disagree": 0}, "on_each_pair's_order": {"agree": 1, "disagree": 0}, "mean_difference": 0.0, "mean_absolute_difference_as_percent_of_the_mean_size": 0.0, "mean_absolute_difference_in_changes_between_members_as_percent_of_their_mean_size": 0.0}, "ωB97M-V against r²SCAN+rVV10": {"on_each_member's_sign": {"agree": 2, "disagree": 0}, "on_each_pair's_order": {"agree": 1, "disagree": 0}, "mean_difference": -0.01, "mean_absolute_difference_as_percent_of_the_mean_size": 1.1, "mean_absolute_difference_in_changes_between_members_as_percent_of_their_mean_size": 7.7}, "CCSD(T) on a cluster against r²SCAN+rVV10": {"on_each_member's_sign": {"agree": 2, "disagree": 0}, "on_each_pair's_order": {"agree": 1, "disagree": 0}, "mean_difference": 0.215, "mean_absolute_difference_as_percent_of_the_mean_size": 11.6, "mean_absolute_difference_in_changes_between_members_as_percent_of_their_mean_size": 1.9}, "RPBE against r²SCAN+rVV10": {"on_each_member's_sign": {"agree": 2, "disagree": 0}, "on_each_pair's_order": {"agree": 1, "disagree": 0}, "mean_difference": 0.875, "mean_absolute_difference_as_percent_of_the_mean_size": 47.0, "mean_absolute_difference_in_changes_between_members_as_percent_of_their_mean_size": 17.3}}}, {"quantity": "the adsorption energy, in eV", "methods_and_checks": ["A model of a step in thermal atomic layer etching. Materials and reagents are varied systematically, so this pair needn't be a known or workable etch. A star marks what is bound to the surface. Each gas is the one written molecule, though some would condense or form dimers, as those of Al and Ga do strongly. Plane-wave PAW DFT on slabs in the DFT code, with no zero-point terms. A learned potential proposed the structures, r²SCAN+rVV10 converged them, and any other method is a single point on those. This sort missed our check against the temperatures at which chlorosilanes begin to exchange Cl for F on fluoride powders, which tests only an order. Over 14 cases, the path's highest point over the free reagent in r²SCAN+rVV10 put 16 of 22 like pairs (73%) in the measured order, where the mark was 75% and chance gives 50%. No other reagent or sort of surface was tested. Si(CH₃)₄, which doesn't react, lay above SiCl₄ on 5 of the 5 fluorides that have both values, where the mark was 5 of 6. No single step's measured barrier was found. RPBE has no dispersion term, so can put a state that dispersion binds, as it does a large adsorbed molecule, far too high. The methods' agreement is therefore also counted without it. A value “on a cluster” is a hybrid's on the slab, corrected to the named method on a cluster that is cut from it, and so isn't independent of that hybrid's. A search with twice the effort and another seed led DFT to a highest saddle or a product over 0.1 eV lower in 8 of 28 repeated cases (by up to 1.19 eV), and to another sort of outcome in 3. On bare oxides alone, it found a lower one in 4 of 7. "], "members": [{"member": "CH₃", "note": "F* + Si(CH₃)₄ → CH₃* + SiF(CH₃)₃. It's on the prepared surface, which can rebuild to a lower form. Its own record lists a doubt.", "r²SCAN+rVV10": -0.48, "CCSD(T) on a cluster": -0.51, "HSE06-D3(BJ)": -0.57, "rev-vdW-DF2": -0.41, "RPBE": 0.47, "ωB97M-V": -0.52}, {"member": "Cl", "note": "F* + SiCl₄ → Cl* + SiFCl₃. It's on the prepared surface, which can rebuild to a lower form. Its own record lists a doubt.", "r²SCAN+rVV10": -0.53, "CCSD(T) on a cluster": -0.55, "HSE06-D3(BJ)": -0.66, "rev-vdW-DF2": -0.45, "RPBE": 0.4, "ωB97M-V": -0.57}], "agreement": {"margin": 0.03, "all methods but CCSD(T) on a cluster and RPBE": {"on_each_member's_sign": {"agree": 2, "disagree": 0}, "on_each_pair's_order": {"agree": 1, "disagree": 0}}, "all methods": {"on_each_member's_sign": {"agree": 0, "disagree": 2}, "on_each_pair's_order": {"agree": 1, "disagree": 0}}, "HSE06-D3(BJ) against r²SCAN+rVV10": {"on_each_member's_sign": {"agree": 2, "disagree": 0}, "on_each_pair's_order": {"agree": 1, "disagree": 0}, "mean_difference": -0.11, "mean_absolute_difference_as_percent_of_the_mean_size": 21.8, "mean_absolute_difference_in_changes_between_members_as_percent_of_their_mean_size": 80.0}, "rev-vdW-DF2 against r²SCAN+rVV10": {"on_each_member's_sign": {"agree": 2, "disagree": 0}, "on_each_pair's_order": {"agree": 1, "disagree": 0}, "mean_difference": 0.075, "mean_absolute_difference_as_percent_of_the_mean_size": 14.9, "mean_absolute_difference_in_changes_between_members_as_percent_of_their_mean_size": 20.0}, "ωB97M-V against r²SCAN+rVV10": {"on_each_member's_sign": {"agree": 2, "disagree": 0}, "on_each_pair's_order": {"agree": 1, "disagree": 0}, "mean_difference": -0.04, "mean_absolute_difference_as_percent_of_the_mean_size": 7.9, "mean_absolute_difference_in_changes_between_members_as_percent_of_their_mean_size": 0.0}, "CCSD(T) on a cluster against r²SCAN+rVV10": {"on_each_member's_sign": {"agree": 2, "disagree": 0}, "on_each_pair's_order": {"agree": 1, "disagree": 0}, "mean_difference": -0.025, "mean_absolute_difference_as_percent_of_the_mean_size": 5.0, "mean_absolute_difference_in_changes_between_members_as_percent_of_their_mean_size": 20.0}, "RPBE against r²SCAN+rVV10": {"on_each_member's_sign": {"agree": 0, "disagree": 2}, "on_each_pair's_order": {"agree": 1, "disagree": 0}, "mean_difference": 0.94, "mean_absolute_difference_as_percent_of_the_mean_size": 186.1, "mean_absolute_difference_in_changes_between_members_as_percent_of_their_mean_size": 40.0}}}, {"quantity": "the reaction energy, in eV", "methods_and_checks": ["A model of a step in thermal atomic layer etching. Materials and reagents are varied systematically, so this pair needn't be a known or workable etch. A star marks what is bound to the surface. Each gas is the one written molecule, though some would condense or form dimers, as those of Al and Ga do strongly. Plane-wave PAW DFT on slabs in the DFT code, with no zero-point terms. A learned potential proposed the structures, r²SCAN+rVV10 converged them, and any other method is a single point on those. This sort missed our check against the temperatures at which chlorosilanes begin to exchange Cl for F on fluoride powders, which tests only an order. Over 14 cases, the path's highest point over the free reagent in r²SCAN+rVV10 put 16 of 22 like pairs (73%) in the measured order, where the mark was 75% and chance gives 50%. No other reagent or sort of surface was tested. Si(CH₃)₄, which doesn't react, lay above SiCl₄ on 5 of the 5 fluorides that have both values, where the mark was 5 of 6. No single step's measured barrier was found. RPBE has no dispersion term, so can put a state that dispersion binds, as it does a large adsorbed molecule, far too high. The methods' agreement is therefore also counted without it. A value “on a cluster” is a hybrid's on the slab, corrected to the named method on a cluster that is cut from it, and so isn't independent of that hybrid's. A search with twice the effort and another seed led DFT to a highest saddle or a product over 0.1 eV lower in 8 of 28 repeated cases (by up to 1.19 eV), and to another sort of outcome in 3. On bare oxides alone, it found a lower one in 4 of 7. "], "members": [{"member": "CH₃", "note": "F* + Si(CH₃)₄ → CH₃* + SiF(CH₃)₃. It's on the prepared surface, which can rebuild to a lower form. Its own record lists a doubt.", "r²SCAN+rVV10": -0.22, "CCSD(T) on a cluster": -0.19, "HSE06-D3(BJ)": -0.23, "rev-vdW-DF2": -0.25, "RPBE": -0.23, "ωB97M-V": -0.25}, {"member": "Cl", "note": "F* + SiCl₄ → Cl* + SiFCl₃. It's on the prepared surface, which can rebuild to a lower form. Its own record lists a doubt.", "r²SCAN+rVV10": 0.03, "CCSD(T) on a cluster": 0.05, "HSE06-D3(BJ)": 0.03, "rev-vdW-DF2": 0.04, "RPBE": 0.06, "ωB97M-V": 0.02}], "agreement": {"margin": 0.03, "all methods but CCSD(T) on a cluster and RPBE": {"on_each_member's_sign": {"agree": 1, "disagree": 0, "too_close_to_tell": 1}, "on_each_pair's_order": {"agree": 1, "disagree": 0}}, "all methods": {"on_each_member's_sign": {"agree": 1, "disagree": 0, "too_close_to_tell": 1}, "on_each_pair's_order": {"agree": 1, "disagree": 0}}, "HSE06-D3(BJ) against r²SCAN+rVV10": {"on_each_member's_sign": {"agree": 1, "disagree": 0, "too_close_to_tell": 1}, "on_each_pair's_order": {"agree": 1, "disagree": 0}, "mean_difference": -0.005, "mean_absolute_difference_as_percent_of_the_mean_size": 4.0, "mean_absolute_difference_in_changes_between_members_as_percent_of_their_mean_size": 4.0}, "rev-vdW-DF2 against r²SCAN+rVV10": {"on_each_member's_sign": {"agree": 1, "disagree": 0, "too_close_to_tell": 1}, "on_each_pair's_order": {"agree": 1, "disagree": 0}, "mean_difference": -0.01, "mean_absolute_difference_as_percent_of_the_mean_size": 16.0, "mean_absolute_difference_in_changes_between_members_as_percent_of_their_mean_size": 16.0}, "ωB97M-V against r²SCAN+rVV10": {"on_each_member's_sign": {"agree": 1, "disagree": 0, "too_close_to_tell": 1}, "on_each_pair's_order": {"agree": 1, "disagree": 0}, "mean_difference": -0.02, "mean_absolute_difference_as_percent_of_the_mean_size": 16.0, "mean_absolute_difference_in_changes_between_members_as_percent_of_their_mean_size": 8.0}, "CCSD(T) on a cluster against r²SCAN+rVV10": {"on_each_member's_sign": {"agree": 1, "disagree": 0, "too_close_to_tell": 1}, "on_each_pair's_order": {"agree": 1, "disagree": 0}, "mean_difference": 0.025, "mean_absolute_difference_as_percent_of_the_mean_size": 20.0, "mean_absolute_difference_in_changes_between_members_as_percent_of_their_mean_size": 4.0}, "RPBE against r²SCAN+rVV10": {"on_each_member's_sign": {"agree": 1, "disagree": 0, "too_close_to_tell": 1}, "on_each_pair's_order": {"agree": 1, "disagree": 0}, "mean_difference": 0.01, "mean_absolute_difference_as_percent_of_the_mean_size": 16.0, "mean_absolute_difference_in_changes_between_members_as_percent_of_their_mean_size": 16.0}}}]}